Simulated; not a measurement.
{"formula": "ZnC2O4", "space_group": "P2_1/c", "property": "refractive index and optical absorption", "method": {"name": "r²SCAN by independent particles, moved to HSE06's gap, without excitons, local fields, phonons or spin–orbit coupling", "program": "dft", "known_error": "In our tests on 54 crystals with direct gaps over 1.2 eV, it missed the refractive index measured below the gap by 3% on average, while Abbe numbers were about a quarter too high, and absorption near the edge was often only half the measured."}, "notes": ["Local fields, which are strong in a molecule or a molecular ion, would lower the index most along its bonds, and can halve the birefringence, though they hardly changed a carbonate's.", "Coordinates of k are in the reciprocal axes of the conventional cell.", "The remaining notes are on the crystal's structure and ground state.", "The gap in r²SCAN is typically 20 to 30% too narrow, by our tests."], "structure": {"cell": {"a": 5.331, "b": 5.118, "c": 6.133, "beta": 119.69}, "sites": [["Zn", "2a", 0, 0, 0], ["C", "4e", 0.4554, 0.1182, 0.9101], ["O", "4e", 0.2014, 0.2029, 0.8223], ["O", "4e", 0.3575, 0.7099, 0.6352]], "relaxed_in": "r²SCAN", "starting_structure": "a calculated one from the Materials Project"}, "values": {"refractive_index_at_long_wavelengths": 1.72, "electronic_permittivity": 2.96, "refractive_index_at_589_nm": 1.74, "refractive_index_at_589_nm_by_polarisation": {"nearly perpendicular to the ab plane": 1.63, "along b": 1.65, "at 5° from a": 1.92}, "birefringence_at_long_wavelengths": 0.275, "birefringence_at_589_nm": 0.289, "abbe_number": 49, "onset_of_direct_absorption_at_1_per_μm_eV": 5.2, "onset_above_band_gap_eV": 0.01, "onset_of_direct_absorption_at_10_per_μm_eV": 5.8, "direct_absorption_at_589_nm_per_μm": 0, "efficiency_of_an_ideal_solar_cell_0.5_μm_thick_by_direct_absorption_percent": 0.0}, "ground_state": {"method": "r²SCAN", "program": "dft", "energy_above_hull_meV_per_atom": 81, "magnetic_order": "none"}, "notes_on_the_results": {"notes": ["Every transition is moved up by 1.46 eV, which makes the least direct gap 5.18 eV, as in HSE06. That is also its band gap.", "The transition across r²SCAN's least direct gap, at the zone-boundary point k = (0, 0.5, 0.5), is weak: its Kane energy 2|p|²/m is 0.40 eV, as a mean over polarisations. Several states lie at each end, and the Kane energy is summed over those at one end. The first transition at that point whose mean Kane energy is 1 eV or more lies 1.90 eV higher.", "Some polarisation reaches 1 per μm at 5.18 eV, and at 5.55 eV all of them do, a spread of 0.37 eV.", "Up to 12 eV, the mean ε₂, smoothed, has peaks of 0.59 at 5.8 eV, 0.90 at 6.5 eV, 3.3 at 7.2 eV and 4.6 at 10.7 eV.", "The onsets share the error of HSE06's gap. In our tests on crystals other than halides to which it gave 4 to 6 eV, HSE06 missed 14 measured band gaps by 0.4 eV on average, nearly always too narrow, and 28 edges of absorption by as much, either way."]}, "run_times": {"this_property": ["HSE06 single point with band energies (14 atoms, 36 k-points, bands at 1 k-point): 22 s on 16 vCPUs (AMD EPYC).", "r²SCAN single point with independent-particle optics, 2 runs (14 atoms, 120 k-points): 9 s (1 k-point for the optics, 23 empty bands) and 4.5 min (36 empty bands) on 4 vCPUs (AMD EPYC).", "Together these used 25 vCPU-minutes."]}}